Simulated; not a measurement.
{"material": "amorphous Tm₀.₈Y₀.₂O₁.₅ on GaN", "family": "amorphous insulators on GaN and silicon carbide", "design": {"channel": "GaN", "host": "Tm", "guest": "Y", "share": 0.2, "nitrogen": 0}, "what": "one periodic stack of amorphous Tm₀.₈Y₀.₂O₁.₅ and GaN(0001), with two interfaces", "formula": "Ga120Tm32Y8H18N120O69", "method": "Quenched from the melt with the learned potential PET-MAD, and partly relaxed in r²SCAN (our DFT code) with the channel's inner planes held. The barriers use this stack's line-up, HSE06 edges for the channel, and dielectric-dependent PBE0 edges for the vibrating glass. The channel is two mirrored halves, whose backs are capped with hydrogen and face each other across a gap.", "check_against_measurements": {"summary": "Barriers for holes were compared with 18 photoemission values from three groups, mostly of simple oxides on GaN. A change of insulator within one group's values was 0.63 eV off, against 1.03 eV for predicting no change, but among the metal oxides alone it was hardly better than predicting no change. Barriers for electrons failed the same check (1.6 eV off, no better than no change), and oxynitrides, the interface's own dipole and the other properties are unchecked.", "properties": {"barrier for holes": {"bar": "missed, with an error in a change of 0.63 eV, where 0.5 was allowed and predicting no change gives 1.03", "least_change_taken_as_resolved": "0.65 eV"}}, "failed": {"barrier for electrons": "an error in a change of 1.63 eV, against a bar of 0.50 and 1.60 for predicting no change"}}, "known_limit": "Against 12 measured cases on GaN and SiC, ten of this method's conduction edges were within about 0.8 eV, as often high as low. MgO's was about 3 eV too low, and that of an oxide of Al and Ti 1.5 eV too high. So a change in the barrier for electrons between insulators was no better than predicting none. Where our DFT code holds a lanthanide's 4f shell in the core, it uses pslibrary's PAW files with an added f projector. That projector was set by agreement with VASP, so a repeat in VASP isn't wholly independent.", "caveats": ["The learned potential treated Tm as Lu. DFT has Tm with its 4f shell in the core, so the edges leave out any 4f levels.", "By our own rule, a cell is partly crystallised if its cations' strongest Bragg peak is over half a perfect crystal's. Glassy ones have 0.15 to 0.4 of it, and some lie between.", "The hybrid's gaps of these glasses can miss those of real films by about 2 eV either way. Silica's is 9.9 eV against a measured 8.9 (Afanas'ev and Stesmans, 2000), and MgO's barriers on GaN are 2.3 eV for holes and 0.1 for electrons, against a measured 1.2 and 2.8 (Supardan and colleagues, 2019)."], "quench_ps": 13.8, "partly_crystallised": false, "strongest_bragg_peak_of_the_cations": 0.262, "barriers_ev": {"electrons": 1.186, "holes": 1.358}, "r2scan_gap_at_one_k_point_ev": 2.386, "largest_force_left_ev_angstrom": 0.106, "structure_from_learned_potential": {"lattice_angstrom": [[9.567, 5.524, 0.0], [-9.567, 5.524, 0.0], [0.0, 0.0, 45.183]], "sites_fractional": [["Ga", 0.0011, 0.5089, 0.6196], ["Ga", 0.1714, 0.8335, 0.6215], ["Ga", 0.0005, 0.008, 0.6237], ["Ga", 0.164, 0.3416, 0.6191], ["Ga", 0.338, 0.6668, 0.621], ["Ga", 0.3296, 0.165, 0.6223], ["Ga", 0.4911, 0.4927, 0.6212], ["Ga", 0.6692, 0.8414, 0.6238], ["Ga", 0.499, 0.0026, 0.6208], ["Ga", 0.6654, 0.343, 0.6192], ["Ga", 0.8328, 0.6723, 0.6115], ["Ga", 0.8325, 0.178, 0.6211], ["N", 0.172, 0.67, 0.6063], ["N", 0.3325, 0.0017, 0.6065], ["N", 0.1643, 0.1705, 0.6074], ["N", 0.3338, 0.5026, 0.6051], ["N", 0.5043, 0.838, 0.6071], ["N", 0.4942, 0.3308, 0.6061], ["N", 0.6621, 0.6684, 0.6079], ["N", 0.8343, 0.0071, 0.6083], ["N", 0.6642, 0.1727, 0.6068], ["N", 0.8335, 0.5057, 0.6044], ["N", 0.0033, 0.84, 0.6079], ["N", 0.9962, 0.34, 0.6056], ["Ga", 0.1681, 0.6672, 0.5635], ["Ga", 0.3339, 0.0009, 0.5637], ["Ga", 0.1668, 0.1672, 0.5641], ["Ga", 0.3331, 0.5005, 0.5629], ["Ga", 0.5006, 0.834, 0.564], ["Ga", 0.4984, 0.3324, 0.5634], ["Ga", 0.6629, 0.6668, 0.5631], ["Ga", 0.8335, 0.0009, 0.5646], ["Ga", 0.6662, 0.1668, 0.5636], ["Ga", 0.8335, 0.4986, 0.5616], ["Ga", 0.0036, 0.8372, 0.563], ["Ga", 0.9993, 0.3336, 0.563], ["N", 0.0, 0.5, 0.5493], ["N", 0.1667, 0.8333, 0.5493], ["N", 0.0, 0.0, 0.5493], ["N", 0.1667, 0.3333, 0.5493], ["N", 0.3333, 0.6667, 0.5493], ["N", 0.3333, 0.1667, 0.5493], ["N", 0.5, 0.5, 0.5493], ["N", 0.6667, 0.8333, 0.5493], ["N", 0.5, 0.0, 0.5493], ["N", 0.6667, 0.3333, 0.5493], ["N", 0.8333, 0.6667, 0.5493], ["N", 0.8333, 0.1667, 0.5493], ["Ga", 0.0, 0.5, 0.506], ["Ga", 0.1667, 0.8333, 0.506], ["Ga", 0.0, 0.0, 0.506], ["Ga", 0.1667, 0.3333, 0.506], ["Ga", 0.3333, 0.6667, 0.506], ["Ga", 0.3333, 0.1667, 0.506], ["Ga", 0.5, 0.5, 0.506], ["Ga", 0.6667, 0.8333, 0.506], ["Ga", 0.5, 0.0, 0.506], ["Ga", 0.6667, 0.3333, 0.506], ["Ga", 0.8333, 0.6667, 0.506], ["Ga", 0.8333, 0.1667, 0.506], ["N", 0.1667, 0.6667, 0.4918], ["N", 0.3333, 1.0, 0.4918], ["N", 0.1667, 0.1667, 0.4918], ["N", 0.3333, 0.5, 0.4918], ["N", 0.5, 0.8333, 0.4918], ["N", 0.5, 0.3333, 0.4918], ["N", 0.6667, 0.6667, 0.4918], ["N", 0.8333, 1.0, 0.4918], ["N", 0.6667, 0.1667, 0.4918], ["N", 0.8333, 0.5, 0.4918], ["N", 0.0, 0.8333, 0.4918], ["N", 1.0, 0.3333, 0.4918], ["Ga", 0.1667, 0.6667, 0.4485], ["Ga", 0.3333, 1.0, 0.4485], ["Ga", 0.1667, 0.1667, 0.4485], ["Ga", 0.3333, 0.5, 0.4485], ["Ga", 0.5, 0.8333, 0.4485], ["Ga", 0.5, 0.3333, 0.4485], ["Ga", 0.6667, 0.6667, 0.4485], ["Ga", 0.8333, 1.0, 0.4485], ["Ga", 0.6667, 0.1667, 0.4485], ["Ga", 0.8333, 0.5, 0.4485], ["Ga", 0.0, 0.8333, 0.4485], ["Ga", 1.0, 0.3333, 0.4485], ["N", 0.0, 0.5, 0.4344], ["N", 0.1667, 0.8333, 0.4344], ["N", 0.0, 0.0, 0.4344], ["N", 0.1667, 0.3333, 0.4344], ["N", 0.3333, 0.6667, 0.4344], ["N", 0.3333, 0.1667, 0.4344], ["N", 0.5, 0.5, 0.4344], ["N", 0.6667, 0.8333, 0.4344], ["N", 0.5, 0.0, 0.4344], ["N", 0.6667, 0.3333, 0.4344], ["N", 0.8333, 0.6667, 0.4344], ["N", 0.8333, 0.1667, 0.4344], ["Ga", 0.0, 0.5, 0.3911], ["Ga", 0.1667, 0.8333, 0.3911], ["Ga", 0.0, 0.0, 0.3911], ["Ga", 0.1667, 0.3333, 0.3911], ["Ga", 0.3333, 0.6667, 0.3911], ["Ga", 0.3333, 0.1667, 0.3911], ["Ga", 0.5, 0.5, 0.3911], ["Ga", 0.6667, 0.8333, 0.3911], ["Ga", 0.5, 0.0, 0.3911], ["Ga", 0.6667, 0.3333, 0.3911], ["Ga", 0.8333, 0.6667, 0.3911], ["Ga", 0.8333, 0.1667, 0.3911], ["N", 0.1667, 0.6667, 0.3769], ["N", 0.3333, 1.0, 0.3769], ["N", 0.1667, 0.1667, 0.3769], ["N", 0.3333, 0.5, 0.3769], ["N", 0.5, 0.8333, 0.3769], ["N", 0.5, 0.3333, 0.3769], ["N", 0.6667, 0.6667, 0.3769], ["N", 0.8333, 1.0, 0.3769], ["N", 0.6667, 0.1667, 0.3769], ["N", 0.8333, 0.5, 0.3769], ["N", 0.0, 0.8333, 0.3769], ["N", 1.0, 0.3333, 0.3769], ["H", 0.3333, 1.0, 0.3543], ["H", 0.1667, 0.1667, 0.3543], ["H", 0.3333, 0.5, 0.3543], ["H", 0.5, 0.8333, 0.3543], ["H", 0.6667, 0.6667, 0.3543], ["H", 0.6667, 0.1667, 0.3543], ["H", 0.8333, 0.5, 0.3543], ["H", 0.0, 0.8333, 0.3543], ["H", 1.0, 0.3333, 0.3543], ["Ga", 0.9982, 0.4956, 0.9999], ["Ga", 0.1656, 0.8283, 0.0007], ["Ga", 0.0002, 0.995, 0.0013], ["Ga", 0.1662, 0.3305, 0.9997], ["Ga", 0.333, 0.6629, 0.9982], ["Ga", 0.3306, 0.1612, 0.998], ["Ga", 0.5003, 0.5007, 0.9991], ["Ga", 0.6658, 0.8304, 0.9997], ["Ga", 0.5003, 0.997, 0.0027], ["Ga", 0.6651, 0.3291, 0.009], ["Ga", 0.8322, 0.6639, 0.9984], ["Ga", 0.8377, 0.1641, 0.0007], ["N", 0.1659, 0.6615, 0.0138], ["N", 0.3323, 0.9984, 0.0145], ["N", 0.1686, 0.1645, 0.014], ["N", 0.3333, 0.4971, 0.014], ["N", 0.4976, 0.8283, 0.0146], ["N", 0.4971, 0.3301, 0.0136], ["N", 0.6678, 0.6643, 0.0138], ["N", 0.8326, 0.9952, 0.0149], ["N", 0.6701, 0.1647, 0.0156], ["N", 0.832, 0.4979, 0.0145], ["N", 0.998, 0.8266, 0.0147], ["N", 0.0, 0.3317, 0.0148], ["Ga", 0.1675, 0.6662, 0.057], ["Ga", 0.3326, 0.0001, 0.0575], ["Ga", 0.167, 0.1667, 0.0571], ["Ga", 0.3331, 0.5, 0.0569], ["Ga", 0.4994, 0.8313, 0.0575], ["Ga", 0.4969, 0.333, 0.058], ["Ga", 0.6672, 0.6667, 0.0569], ["Ga", 0.8331, 0.9988, 0.0576], ["Ga", 0.6676, 0.1647, 0.059], ["Ga", 0.8357, 0.5025, 0.0583], ["Ga", 0.9998, 0.8325, 0.0574], ["Ga", 0.0005, 0.3333, 0.0575], ["N", 0.0, 0.5, 0.0716], ["N", 0.1667, 0.8333, 0.0716], ["N", 0.0, 0.0, 0.0716], ["N", 0.1667, 0.3333, 0.0716], ["N", 0.3333, 0.6667, 0.0716], ["N", 0.3333, 0.1667, 0.0716], ["N", 0.5, 0.5, 0.0716], ["N", 0.6667, 0.8333, 0.0716], ["N", 0.5, 0.0, 0.0716], ["N", 0.6667, 0.3333, 0.0716], ["N", 0.8333, 0.6667, 0.0716], ["N", 0.8333, 0.1667, 0.0716], ["Ga", 0.0, 0.5, 0.115], ["Ga", 0.1667, 0.8333, 0.115], ["Ga", 0.0, 0.0, 0.115], ["Ga", 0.1667, 0.3333, 0.115], ["Ga", 0.3333, 0.6667, 0.115], ["Ga", 0.3333, 0.1667, 0.115], ["Ga", 0.5, 0.5, 0.115], ["Ga", 0.6667, 0.8333, 0.115], ["Ga", 0.5, 0.0, 0.115], ["Ga", 0.6667, 0.3333, 0.115], ["Ga", 0.8333, 0.6667, 0.115], ["Ga", 0.8333, 0.1667, 0.115], ["N", 0.1667, 0.6667, 0.1291], ["N", 0.3333, 1.0, 0.1291], ["N", 0.1667, 0.1667, 0.1291], ["N", 0.3333, 0.5, 0.1291], ["N", 0.5, 0.8333, 0.1291], ["N", 0.5, 0.3333, 0.1291], ["N", 0.6667, 0.6667, 0.1291], ["N", 0.8333, 1.0, 0.1291], ["N", 0.6667, 0.1667, 0.1291], ["N", 0.8333, 0.5, 0.1291], ["N", 0.0, 0.8333, 0.1291], ["N", 1.0, 0.3333, 0.1291], ["Ga", 0.1667, 0.6667, 0.1724], ["Ga", 0.3333, 1.0, 0.1724], ["Ga", 0.1667, 0.1667, 0.1724], ["Ga", 0.3333, 0.5, 0.1724], ["Ga", 0.5, 0.8333, 0.1724], ["Ga", 0.5, 0.3333, 0.1724], ["Ga", 0.6667, 0.6667, 0.1724], ["Ga", 0.8333, 1.0, 0.1724], ["Ga", 0.6667, 0.1667, 0.1724], ["Ga", 0.8333, 0.5, 0.1724], ["Ga", 0.0, 0.8333, 0.1724], ["Ga", 1.0, 0.3333, 0.1724], ["N", 0.0, 0.5, 0.1866], ["N", 0.1667, 0.8333, 0.1866], ["N", 0.0, 0.0, 0.1866], ["N", 0.1667, 0.3333, 0.1866], ["N", 0.3333, 0.6667, 0.1866], ["N", 0.3333, 0.1667, 0.1866], ["N", 0.5, 0.5, 0.1866], ["N", 0.6667, 0.8333, 0.1866], ["N", 0.5, 0.0, 0.1866], ["N", 0.6667, 0.3333, 0.1866], ["N", 0.8333, 0.6667, 0.1866], ["N", 0.8333, 0.1667, 0.1866], ["Ga", 0.0, 0.5, 0.2299], ["Ga", 0.1667, 0.8333, 0.2299], ["Ga", 0.0, 0.0, 0.2299], ["Ga", 0.1667, 0.3333, 0.2299], ["Ga", 0.3333, 0.6667, 0.2299], ["Ga", 0.3333, 0.1667, 0.2299], ["Ga", 0.5, 0.5, 0.2299], ["Ga", 0.6667, 0.8333, 0.2299], ["Ga", 0.5, 0.0, 0.2299], ["Ga", 0.6667, 0.3333, 0.2299], ["Ga", 0.8333, 0.6667, 0.2299], ["Ga", 0.8333, 0.1667, 0.2299], ["N", 0.1667, 0.6667, 0.2441], ["N", 0.3333, 1.0, 0.2441], ["N", 0.1667, 0.1667, 0.2441], ["N", 0.3333, 0.5, 0.2441], ["N", 0.5, 0.8333, 0.2441], ["N", 0.5, 0.3333, 0.2441], ["N", 0.6667, 0.6667, 0.2441], ["N", 0.8333, 1.0, 0.2441], ["N", 0.6667, 0.1667, 0.2441], ["N", 0.8333, 0.5, 0.2441], ["N", 0.0, 0.8333, 0.2441], ["N", 1.0, 0.3333, 0.2441], ["H", 0.3333, 1.0, 0.2667], ["H", 0.1667, 0.1667, 0.2667], ["H", 0.3333, 0.5, 0.2667], ["H", 0.5, 0.8333, 0.2667], ["H", 0.6667, 0.6667, 0.2667], ["H", 0.6667, 0.1667, 0.2667], ["H", 0.8333, 0.5, 0.2667], ["H", 0.0, 0.8333, 0.2667], ["H", 1.0, 0.3333, 0.2667], ["O", 0.2663, 0.9586, 0.8406], ["O", 0.6312, 0.3306, 0.9127], ["Tm", 0.0346, 0.4203, 0.6883], ["O", 0.1315, 0.312, 0.903], ["Tm", 0.3516, 0.1055, 0.7491], ["O", 0.3904, 0.2825, 0.7781], ["O", 0.8378, 0.1451, 0.9607], ["O", 0.9369, 0.3724, 0.8324], ["O", 0.9865, 0.7645, 0.7174], ["O", 0.8795, 0.6527, 0.8969], ["O", 0.975, 0.965, 0.9018], ["Tm", 0.5292, 0.4371, 0.7447], ["O", 0.3335, 0.7173, 0.783], ["O", 0.0276, 0.2386, 0.7074], ["Tm", 0.4534, 0.3407, 0.9278], ["Y", 0.496, 0.7066, 0.8119], ["O", 0.1764, 0.6067, 0.7183], ["Y", 0.1612, 0.0435, 0.8704], ["O", 0.2044, 0.131, 0.723], ["Tm", 0.0823, 0.8144, 0.8123], ["O", 0.5599, 0.0986, 0.7745], ["O", 0.8105, 0.1174, 0.9011], ["Tm", 0.7086, 0.5781, 0.8048], ["O", 0.5884, 0.1301, 0.8411], ["O", 0.8806, 0.7711, 0.7886], ["O", 0.1871, 0.8338, 0.6617], ["Tm", 0.8437, 0.0473, 0.6877], ["O", 0.4431, 0.8335, 0.842], ["O", 0.5376, 0.2592, 0.7228], ["Tm", 0.6624, 0.9981, 0.9362], ["O", 0.1684, 0.3985, 0.773], ["Tm", 0.7582, 0.1756, 0.8101], ["Tm", 0.2327, 0.2889, 0.8038], ["Tm", 0.1292, 0.5316, 0.8064], ["O", 0.6803, 0.6083, 0.7115], ["O", 0.148, 0.3209, 0.9596], ["Y", 0.8302, 0.5584, 0.6858], ["Tm", 0.7271, 0.2956, 0.7476], ["O", 0.9558, 0.4403, 0.8973], ["Tm", 0.4168, 0.9664, 0.8098], ["O", 0.3688, 0.6748, 0.661], ["Tm", 0.9963, 0.1384, 0.9344], ["O", 0.8608, 0.2344, 0.7695], ["O", 0.6868, 0.7345, 0.8354], ["Tm", 0.8309, 0.4867, 0.9297], ["O", 0.3481, 0.1626, 0.9568], ["O", 0.1912, 0.8952, 0.9018], ["O", 0.9772, 0.4826, 0.9595], ["Tm", 0.6322, 0.1999, 0.683], ["O", 0.037, 0.6322, 0.7843], ["O", 0.8431, 0.6516, 0.9578], ["O", 0.2389, 0.9245, 0.7794], ["Tm", 0.802, 0.7818, 0.878], ["Tm", 0.8632, 0.9385, 0.8123], ["Tm", 0.3223, 0.5874, 0.7454], ["O", 0.0071, 0.987, 0.961], ["O", 0.114, 0.6697, 0.8425], ["Tm", 0.2848, 0.7943, 0.875], ["O", 0.973, 0.8781, 0.8442], ["O", 0.506, 0.5028, 0.9587], ["O", 0.3036, 0.1465, 0.6626], ["Tm", 0.5658, 0.279, 0.8676], ["O", 0.3687, 0.2353, 0.8833], ["O", 0.6667, 0.9322, 0.7947], ["Tm", 0.623, 0.9549, 0.7487], ["O", 0.4633, 0.4708, 0.6608], ["Y", 0.1441, 0.4877, 0.9319], ["O", 0.8249, 0.2008, 0.6618], ["Tm", 0.4992, 0.6622, 0.9299], ["O", 0.1547, 0.37, 0.6585], ["O", 0.3843, 0.4733, 0.7184], ["O", 0.7143, 0.4655, 0.7677], ["Y", 0.8194, 0.7654, 0.7423], ["Tm", 0.3524, 0.8255, 0.6862], ["Y", 0.2669, 0.2993, 0.6865], ["O", 0.5655, 0.6117, 0.7756], ["O", 0.6952, 0.109, 0.7166], ["Tm", 0.009, 0.1869, 0.7519], ["O", 0.6484, 0.8257, 0.9594], ["Tm", 0.3071, 0.4311, 0.8734], ["O", 0.2944, 0.6116, 0.8944], ["Y", 0.9672, 0.2527, 0.8697], ["O", 0.8453, 0.4053, 0.71], ["O", 0.9972, 0.0068, 0.6649], ["Y", 0.631, 0.9698, 0.8692], ["Tm", 0.9184, 0.5318, 0.8612], ["O", 0.0471, 0.0975, 0.7901], ["O", 0.4831, 0.7772, 0.7215], ["O", 0.1735, 0.8351, 0.9602], ["Tm", 0.5285, 0.6522, 0.6862], ["O", 0.5006, 0.0067, 0.6619], ["O", 0.4761, 0.9533, 0.9027], ["Tm", 0.0081, 0.8303, 0.9337], ["O", 0.3285, 0.647, 0.9575], ["O", 0.1514, 0.2279, 0.8483], ["Tm", 0.1468, 0.9662, 0.6893], ["O", 0.489, 0.5096, 0.8987], ["O", 0.6784, 0.3835, 0.6588], ["Tm", 0.349, 0.9855, 0.9368], ["O", 0.2921, 0.9265, 0.7193], ["O", 0.8255, 0.0749, 0.8407], ["O", 0.313, 0.5012, 0.8278], ["O", 0.9871, 0.5413, 0.6588], ["O", 0.5187, 0.0176, 0.9629], ["O", 0.7102, 0.4617, 0.8435], ["Tm", 0.1387, 0.7476, 0.7454], ["O", 0.6506, 0.8227, 0.8989], ["O", 0.6887, 0.8439, 0.6647], ["O", 0.8253, 0.9631, 0.7352]]}, "structure_after_r2scan": {"lattice_angstrom": [[9.567, 5.524, 0.0], [-9.567, 5.524, 0.0], [0.0, 0.0, 45.183]], "sites_fractional": [["Ga", 0.0006, 0.5075, 0.6195], ["Ga", 0.171, 0.832, 0.6216], ["Ga", 0.9996, 0.0056, 0.6234], ["Ga", 0.1639, 0.3402, 0.6192], ["Ga", 0.3373, 0.6651, 0.6211], ["Ga", 0.3284, 0.1628, 0.6226], ["Ga", 0.4895, 0.49, 0.6213], ["Ga", 0.6677, 0.8387, 0.6234], ["Ga", 0.4981, 0.0008, 0.6204], ["Ga", 0.665, 0.3418, 0.6191], ["Ga", 0.8322, 0.6702, 0.6116], ["Ga", 0.8323, 0.1764, 0.621], ["N", 0.1716, 0.6687, 0.6063], ["N", 0.3315, 0.0004, 0.6065], ["N", 0.164, 0.1691, 0.6074], ["N", 0.3333, 0.5013, 0.605], ["N", 0.5033, 0.8364, 0.6069], ["N", 0.4932, 0.3286, 0.6061], ["N", 0.6613, 0.6662, 0.6079], ["N", 0.8334, 0.0054, 0.6082], ["N", 0.664, 0.1716, 0.6068], ["N", 0.8331, 0.5042, 0.6042], ["N", 0.0027, 0.8382, 0.6078], ["N", 0.9962, 0.3388, 0.6056], ["Ga", 0.1683, 0.6672, 0.5636], ["Ga", 0.3337, 0.0009, 0.5638], ["Ga", 0.1669, 0.1672, 0.5643], ["Ga", 0.3331, 0.5004, 0.563], ["Ga", 0.5003, 0.8338, 0.564], ["Ga", 0.498, 0.332, 0.5636], ["Ga", 0.6627, 0.6665, 0.5633], ["Ga", 0.8335, 0.0009, 0.5646], ["Ga", 0.6661, 0.1667, 0.5637], ["Ga", 0.8335, 0.4984, 0.5617], ["Ga", 0.0036, 0.8371, 0.5632], ["Ga", 0.9995, 0.3336, 0.5632], ["N", 0.0, 0.5, 0.5493], ["N", 0.1667, 0.8333, 0.5493], ["N", 0.0, 0.0, 0.5493], ["N", 0.1667, 0.3333, 0.5493], ["N", 0.3333, 0.6667, 0.5493], ["N", 0.3333, 0.1667, 0.5493], ["N", 0.5, 0.5, 0.5493], ["N", 0.6667, 0.8333, 0.5493], ["N", 0.5, 0.0, 0.5493], ["N", 0.6667, 0.3333, 0.5493], ["N", 0.8333, 0.6667, 0.5493], ["N", 0.8333, 0.1667, 0.5493], ["Ga", 0.0, 0.5, 0.506], ["Ga", 0.1667, 0.8333, 0.506], ["Ga", 0.0, 0.0, 0.506], ["Ga", 0.1667, 0.3333, 0.506], ["Ga", 0.3333, 0.6667, 0.506], ["Ga", 0.3333, 0.1667, 0.506], ["Ga", 0.5, 0.5, 0.506], ["Ga", 0.6667, 0.8333, 0.506], ["Ga", 0.5, 0.0, 0.506], ["Ga", 0.6667, 0.3333, 0.506], ["Ga", 0.8333, 0.6667, 0.506], ["Ga", 0.8333, 0.1667, 0.506], ["N", 0.1667, 0.6667, 0.4918], ["N", 0.3333, 1.0, 0.4918], ["N", 0.1667, 0.1667, 0.4918], ["N", 0.3333, 0.5, 0.4918], ["N", 0.5, 0.8333, 0.4918], ["N", 0.5, 0.3333, 0.4918], ["N", 0.6667, 0.6667, 0.4918], ["N", 0.8333, 1.0, 0.4918], ["N", 0.6667, 0.1667, 0.4918], ["N", 0.8333, 0.5, 0.4918], ["N", 0.0, 0.8333, 0.4918], ["N", 1.0, 0.3333, 0.4918], ["Ga", 0.1667, 0.6667, 0.4485], ["Ga", 0.3333, 1.0, 0.4485], ["Ga", 0.1667, 0.1667, 0.4485], ["Ga", 0.3333, 0.5, 0.4485], ["Ga", 0.5, 0.8333, 0.4485], ["Ga", 0.5, 0.3333, 0.4485], ["Ga", 0.6667, 0.6667, 0.4485], ["Ga", 0.8333, 1.0, 0.4485], ["Ga", 0.6667, 0.1667, 0.4485], ["Ga", 0.8333, 0.5, 0.4485], ["Ga", 0.0, 0.8333, 0.4485], ["Ga", 1.0, 0.3333, 0.4485], ["N", 0.0, 0.5, 0.4344], ["N", 0.1667, 0.8333, 0.4344], ["N", 0.0, 0.0, 0.4344], ["N", 0.1667, 0.3333, 0.4344], ["N", 0.3333, 0.6667, 0.4344], ["N", 0.3333, 0.1667, 0.4344], ["N", 0.5, 0.5, 0.4344], ["N", 0.6667, 0.8333, 0.4344], ["N", 0.5, 0.0, 0.4344], ["N", 0.6667, 0.3333, 0.4344], ["N", 0.8333, 0.6667, 0.4344], ["N", 0.8333, 0.1667, 0.4344], ["Ga", 0.0, 0.5, 0.3911], ["Ga", 0.1667, 0.8333, 0.3911], ["Ga", 0.0, 0.0, 0.3911], ["Ga", 0.1667, 0.3333, 0.3911], ["Ga", 0.3333, 0.6667, 0.3911], ["Ga", 0.3333, 0.1667, 0.3911], ["Ga", 0.5, 0.5, 0.3911], ["Ga", 0.6667, 0.8333, 0.3911], ["Ga", 0.5, 0.0, 0.3911], ["Ga", 0.6667, 0.3333, 0.3911], ["Ga", 0.8333, 0.6667, 0.3911], ["Ga", 0.8333, 0.1667, 0.3911], ["N", 0.1667, 0.6667, 0.3769], ["N", 0.3333, 1.0, 0.3769], ["N", 0.1667, 0.1667, 0.3769], ["N", 0.3333, 0.5, 0.3769], ["N", 0.5, 0.8333, 0.3769], ["N", 0.5, 0.3333, 0.3769], ["N", 0.6667, 0.6667, 0.3769], ["N", 0.8333, 1.0, 0.3769], ["N", 0.6667, 0.1667, 0.3769], ["N", 0.8333, 0.5, 0.3769], ["N", 0.0, 0.8333, 0.3769], ["N", 1.0, 0.3333, 0.3769], ["H", 0.3333, 1.0, 0.3543], ["H", 0.1667, 0.1667, 0.3543], ["H", 0.3333, 0.5, 0.3543], ["H", 0.5, 0.8333, 0.3543], ["H", 0.6667, 0.6667, 0.3543], ["H", 0.6667, 0.1667, 0.3543], ["H", 0.8333, 0.5, 0.3543], ["H", 0.0, 0.8333, 0.3543], ["H", 1.0, 0.3333, 0.3543], ["Ga", 0.0017, 0.4973, 0.0005], ["Ga", 0.1708, 0.8326, 0.0002], ["Ga", 0.0013, 0.9948, 0.0014], ["Ga", 0.1678, 0.3305, 0.0002], ["Ga", 0.3351, 0.6637, 0.9984], ["Ga", 0.332, 0.1621, 0.9993], ["Ga", 0.5024, 0.5019, 0.9997], ["Ga", 0.6671, 0.8318, 0.9996], ["Ga", 0.5001, 0.9969, 0.0012], ["Ga", 0.6664, 0.3296, 0.0087], ["Ga", 0.8348, 0.665, 0.9987], ["Ga", 0.8395, 0.1647, 0.0003], ["N", 0.1688, 0.6644, 0.0138], ["N", 0.3359, 0.0002, 0.015], ["N", 0.1687, 0.1642, 0.0145], ["N", 0.335, 0.4977, 0.0142], ["N", 0.4992, 0.83, 0.0144], ["N", 0.4994, 0.3318, 0.0142], ["N", 0.6703, 0.6663, 0.0139], ["N", 0.8342, 0.9962, 0.0148], ["N", 0.6706, 0.1642, 0.0147], ["N", 0.8341, 0.4982, 0.0145], ["N", 0.0013, 0.8276, 0.0146], ["N", 0.0014, 0.3318, 0.015], ["Ga", 0.168, 0.667, 0.0569], ["Ga", 0.3332, 0.0, 0.0575], ["Ga", 0.1668, 0.1666, 0.0573], ["Ga", 0.3331, 0.5001, 0.057], ["Ga", 0.4994, 0.8319, 0.0572], ["Ga", 0.4974, 0.3333, 0.058], ["Ga", 0.6676, 0.6672, 0.0569], ["Ga", 0.8332, 0.9989, 0.0574], ["Ga", 0.6674, 0.1641, 0.0584], ["Ga", 0.8357, 0.5025, 0.0582], ["Ga", 0.0003, 0.8326, 0.0573], ["Ga", 0.0004, 0.3331, 0.0575], ["N", 0.0, 0.5, 0.0716], ["N", 0.1667, 0.8333, 0.0716], ["N", 0.0, 0.0, 0.0716], ["N", 0.1667, 0.3333, 0.0716], ["N", 0.3333, 0.6667, 0.0716], ["N", 0.3333, 0.1667, 0.0716], ["N", 0.5, 0.5, 0.0716], ["N", 0.6667, 0.8333, 0.0716], ["N", 0.5, 0.0, 0.0716], ["N", 0.6667, 0.3333, 0.0716], ["N", 0.8333, 0.6667, 0.0716], ["N", 0.8333, 0.1667, 0.0716], ["Ga", 0.0, 0.5, 0.115], ["Ga", 0.1667, 0.8333, 0.115], ["Ga", 0.0, 0.0, 0.115], ["Ga", 0.1667, 0.3333, 0.115], ["Ga", 0.3333, 0.6667, 0.115], ["Ga", 0.3333, 0.1667, 0.115], ["Ga", 0.5, 0.5, 0.115], ["Ga", 0.6667, 0.8333, 0.115], ["Ga", 0.5, 0.0, 0.115], ["Ga", 0.6667, 0.3333, 0.115], ["Ga", 0.8333, 0.6667, 0.115], ["Ga", 0.8333, 0.1667, 0.115], ["N", 0.1667, 0.6667, 0.1291], ["N", 0.3333, 1.0, 0.1291], ["N", 0.1667, 0.1667, 0.1291], ["N", 0.3333, 0.5, 0.1291], ["N", 0.5, 0.8333, 0.1291], ["N", 0.5, 0.3333, 0.1291], ["N", 0.6667, 0.6667, 0.1291], ["N", 0.8333, 1.0, 0.1291], ["N", 0.6667, 0.1667, 0.1291], ["N", 0.8333, 0.5, 0.1291], ["N", 0.0, 0.8333, 0.1291], ["N", 1.0, 0.3333, 0.1291], ["Ga", 0.1667, 0.6667, 0.1724], ["Ga", 0.3333, 1.0, 0.1724], ["Ga", 0.1667, 0.1667, 0.1724], ["Ga", 0.3333, 0.5, 0.1724], ["Ga", 0.5, 0.8333, 0.1724], ["Ga", 0.5, 0.3333, 0.1724], ["Ga", 0.6667, 0.6667, 0.1724], ["Ga", 0.8333, 1.0, 0.1724], ["Ga", 0.6667, 0.1667, 0.1724], ["Ga", 0.8333, 0.5, 0.1724], ["Ga", 0.0, 0.8333, 0.1724], ["Ga", 1.0, 0.3333, 0.1724], ["N", 0.0, 0.5, 0.1866], ["N", 0.1667, 0.8333, 0.1866], ["N", 0.0, 0.0, 0.1866], ["N", 0.1667, 0.3333, 0.1866], ["N", 0.3333, 0.6667, 0.1866], ["N", 0.3333, 0.1667, 0.1866], ["N", 0.5, 0.5, 0.1866], ["N", 0.6667, 0.8333, 0.1866], ["N", 0.5, 0.0, 0.1866], ["N", 0.6667, 0.3333, 0.1866], ["N", 0.8333, 0.6667, 0.1866], ["N", 0.8333, 0.1667, 0.1866], ["Ga", 0.0, 0.5, 0.2299], ["Ga", 0.1667, 0.8333, 0.2299], ["Ga", 0.0, 0.0, 0.2299], ["Ga", 0.1667, 0.3333, 0.2299], ["Ga", 0.3333, 0.6667, 0.2299], ["Ga", 0.3333, 0.1667, 0.2299], ["Ga", 0.5, 0.5, 0.2299], ["Ga", 0.6667, 0.8333, 0.2299], ["Ga", 0.5, 0.0, 0.2299], ["Ga", 0.6667, 0.3333, 0.2299], ["Ga", 0.8333, 0.6667, 0.2299], ["Ga", 0.8333, 0.1667, 0.2299], ["N", 0.1667, 0.6667, 0.2441], ["N", 0.3333, 1.0, 0.2441], ["N", 0.1667, 0.1667, 0.2441], ["N", 0.3333, 0.5, 0.2441], ["N", 0.5, 0.8333, 0.2441], ["N", 0.5, 0.3333, 0.2441], ["N", 0.6667, 0.6667, 0.2441], ["N", 0.8333, 1.0, 0.2441], ["N", 0.6667, 0.1667, 0.2441], ["N", 0.8333, 0.5, 0.2441], ["N", 0.0, 0.8333, 0.2441], ["N", 1.0, 0.3333, 0.2441], ["H", 0.3333, 1.0, 0.2667], ["H", 0.1667, 0.1667, 0.2667], ["H", 0.3333, 0.5, 0.2667], ["H", 0.5, 0.8333, 0.2667], ["H", 0.6667, 0.6667, 0.2667], ["H", 0.6667, 0.1667, 0.2667], ["H", 0.8333, 0.5, 0.2667], ["H", 0.0, 0.8333, 0.2667], ["H", 1.0, 0.3333, 0.2667], ["O", 0.2796, 0.9474, 0.8406], ["O", 0.64, 0.32, 0.9176], ["Tm", 0.0287, 0.411, 0.6879], ["O", 0.144, 0.3142, 0.9033], ["Tm", 0.3524, 0.095, 0.7496], ["O", 0.3933, 0.2758, 0.7776], ["O", 0.8412, 0.146, 0.9601], ["O", 0.9519, 0.3609, 0.8325], ["O", 0.9796, 0.7557, 0.7173], ["O", 0.8845, 0.6442, 0.897], ["O", 0.9868, 0.9639, 0.9017], ["Tm", 0.5328, 0.4285, 0.7445], ["O", 0.3467, 0.7128, 0.7835], ["O", 0.026, 0.2307, 0.7066], ["Tm", 0.4617, 0.3383, 0.9293], ["Y", 0.5078, 0.6949, 0.8111], ["O", 0.1721, 0.5997, 0.718], ["Y", 0.1711, 0.0313, 0.8708], ["O", 0.1967, 0.1226, 0.7244], ["Tm", 0.0912, 0.8035, 0.8129], ["O", 0.5577, 0.0835, 0.7724], ["O", 0.8211, 0.1122, 0.9001], ["Tm", 0.7166, 0.556, 0.8062], ["O", 0.6001, 0.108, 0.8387], ["O", 0.8884, 0.7546, 0.7889], ["O", 0.1867, 0.8311, 0.6618], ["Tm", 0.8384, 0.0409, 0.6876], ["O", 0.451, 0.8153, 0.8422], ["O", 0.5365, 0.2486, 0.723], ["Tm", 0.6666, 0.0015, 0.935], ["O", 0.1697, 0.3883, 0.7731], ["Tm", 0.776, 0.1682, 0.8103], ["Tm", 0.2398, 0.2816, 0.8043], ["Tm", 0.139, 0.5239, 0.807], ["O", 0.6783, 0.5995, 0.7116], ["O", 0.1504, 0.3186, 0.9602], ["Y", 0.8306, 0.5546, 0.6861], ["Tm", 0.7271, 0.2786, 0.7472], ["O", 0.96, 0.4298, 0.8981], ["Tm", 0.4266, 0.9465, 0.8082], ["O", 0.3696, 0.6725, 0.6609], ["Tm", 0.0027, 0.1367, 0.9346], ["O", 0.8553, 0.2032, 0.7671], ["O", 0.6956, 0.7214, 0.8361], ["Tm", 0.8385, 0.4835, 0.9306], ["O", 0.3509, 0.1673, 0.9589], ["O", 0.1913, 0.8748, 0.9015], ["O", 0.9885, 0.4866, 0.9602], ["Tm", 0.6309, 0.1974, 0.6827], ["O", 0.0459, 0.6217, 0.7847], ["O", 0.8501, 0.6512, 0.9584], ["O", 0.2433, 0.9132, 0.7793], ["Tm", 0.8123, 0.7762, 0.8786], ["Tm", 0.8704, 0.9235, 0.8118], ["Tm", 0.3171, 0.5793, 0.7448], ["O", 0.0064, 0.983, 0.9613], ["O", 0.1202, 0.6581, 0.8432], ["Tm", 0.2921, 0.7904, 0.874], ["O", 0.9816, 0.8681, 0.8446], ["O", 0.5132, 0.5048, 0.9594], ["O", 0.2995, 0.1413, 0.6629], ["Tm", 0.5699, 0.2248, 0.8741], ["O", 0.3764, 0.1741, 0.8941], ["O", 0.6718, 0.9208, 0.7956], ["Tm", 0.6297, 0.9479, 0.7488], ["O", 0.4591, 0.4646, 0.6607], ["Y", 0.1499, 0.4853, 0.9327], ["O", 0.826, 0.199, 0.6616], ["Tm", 0.5039, 0.6587, 0.9306], ["O", 0.1552, 0.367, 0.6584], ["O", 0.3845, 0.466, 0.719], ["O", 0.7159, 0.447, 0.7683], ["Y", 0.812, 0.7517, 0.7438], ["Tm", 0.3542, 0.8239, 0.6863], ["Y", 0.2635, 0.2939, 0.6868], ["O", 0.5874, 0.606, 0.7758], ["O", 0.6894, 0.0938, 0.7147], ["Tm", 0.022, 0.172, 0.7506], ["O", 0.6483, 0.8282, 0.9594], ["Tm", 0.3146, 0.4442, 0.8733], ["O", 0.3063, 0.616, 0.8959], ["Y", 0.981, 0.2418, 0.8697], ["O", 0.8382, 0.3934, 0.709], ["O", 0.9935, 0.9997, 0.6645], ["Y", 0.6431, 0.9553, 0.867], ["Tm", 0.9205, 0.517, 0.8619], ["O", 0.0549, 0.0886, 0.7913], ["O", 0.4829, 0.7688, 0.7214], ["O", 0.1881, 0.8517, 0.9601], ["Tm", 0.5281, 0.6464, 0.6864], ["O", 0.4989, 0.0039, 0.6612], ["O", 0.504, 0.99, 0.898], ["Tm", 0.0158, 0.8273, 0.9345], ["O", 0.3331, 0.6437, 0.958], ["O", 0.1836, 0.2278, 0.8506], ["Tm", 0.1409, 0.9596, 0.6897], ["O", 0.4878, 0.4966, 0.8986], ["O", 0.6781, 0.3828, 0.6585], ["Tm", 0.3586, 0.0065, 0.9329], ["O", 0.2842, 0.9184, 0.7191], ["O", 0.843, 0.0648, 0.8407], ["O", 0.3193, 0.4962, 0.8267], ["O", 0.9849, 0.5366, 0.6586], ["O", 0.5143, 0.0131, 0.9611], ["O", 0.7074, 0.425, 0.8456], ["Tm", 0.1316, 0.7389, 0.7449], ["O", 0.6557, 0.8164, 0.8995], ["O", 0.6856, 0.8389, 0.6643], ["O", 0.8294, 0.9527, 0.7347]]}, "definitions": "The barrier for holes is the channel's valence edge less the insulator's, and that for electrons is the insulator's conduction edge less the channel's. By our own rule, the glass's valence edge passes over one filled level for every 20 anions, which in oxides usually puts it 0.2 to 0.7 eV under the highest, and with nitrogen can put it further. Its conduction edge passes over up to as many empty levels that are spread over fewer than ten atoms.", "run_times": ["r²SCAN and HSE06 on the channel's crystal in our DFT code (4 atoms): 11 s on 16 vCPUs (Intel Xeon).", "melt, quench and vibrations of the glass with PET-MAD, 6 runs (100 atoms): 1,908 to 2,593 s each on 4 vCPUs (AMD EPYC).", "r²SCAN relaxation of the glass in our DFT code, 6 runs (100 atoms): 196 to 420 s each on 16 vCPUs (AMD EPYC).", "levels of the glass in our DFT code, once with HSE06 and twice with dielectric-dependent PBE0, 6 runs (100 atoms): 284 to 430 s each on 16 vCPUs (AMD EPYC, Intel Xeon).", "melt and quench of the insulator on the channel with PET-MAD, 10 runs (277 atoms): 688 to 2,051 s each on 16 vCPUs (AMD EPYC, Intel Xeon).", "r²SCAN relaxation of the stack in our DFT code, 10 runs (367 atoms): 406 to 1,724 s each on 16 vCPUs (AMD EPYC, Intel Xeon)."]}